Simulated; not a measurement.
{"formula": "MgSe", "space_group": "P6_3mc", "property": "point defect", "of": {"defect": "Al on Mg's site"}, "method": {"name": "HSE06 supercell at one k-point, with the atoms held where r²SCAN+rVV10 left them after a search in PBEsol, and corrected for its size", "program": "VASP 6.6.1, with our DFT code for the band gap and the permittivities, and pydefect 0.10.1 for the correction", "known_error": "Twenty donors' levels were 0.13 eV from measured ones on average, but the eight deeper than 0.1 eV were 0.3 off and the worst 1.2."}, "notes": ["Charges from +1 to −1 were calculated, in a supercell of 48 atoms whose images lie 10.8 Å apart. There, at one mean-value k-point, away from Γ, VASP relaxed nine defect structures with PBEsol, and then, with r²SCAN+rVV10, the best at each charge that the defect held. A relaxation stops, often at its first step in the second functional, once it is predicted to gain under 4 meV more in the first or 8 meV in the second, and that gain is counted. One that runs out of steps may have up to 50 meV left. The size correction (after Kumagai and Oba) uses a static permittivity of 6.5 to 7.0 by axis.", "Only the nearest neighbours are listed, so longer bonds may be left out.", "The remaining notes are on the crystal's structure and ground state.", "A real form can lie above another if it is made at high pressure or temperature. DFT can also misrank two forms, as r²SCAN puts rutile above anatase, and hcp Co above bcc.", "The gap in r²SCAN+rVV10 is typically 20 to 30% too narrow, by our tests."], "caution": "Some of these results are doubtful; see the notes after them.", "values": {"host_band_gap_eV": 3.69, "stable_charges": null, "transition_levels": [{"charges": "+1/0", "above_valence_band_eV": null, "below_conduction_band_eV": null}, {"charges": "0/-1", "above_valence_band_eV": null, "below_conduction_band_eV": null}]}, "structure": {"cell": {"a": 4.208, "c": 6.791}, "sites": [["Mg", "2b", "1/3", "2/3", 0], ["Se", "2b", "1/3", "2/3", 0.3787]], "relaxed_in": "r²SCAN+rVV10", "starting_structure": "a calculated one from the Materials Project"}, "ground_state": {"method": "r²SCAN+rVV10", "program": "our DFT code", "energy_above_hull_meV_per_atom": 19, "magnetic_order": "none"}, "notes_on_the_results": {"notes": ["VASP then ran HSE06 on four of the defect's structures and on the perfect cell, with the atoms held. Those are the states that were stable in r²SCAN or might become so, and the hybrid hasn't tested any other charge. The valence-band top is the perfect cell's highest level, moved by r²SCAN's step from its k-point to the true top, and the gap of 3.7 eV is HSE06's by our DFT code.", "As the Fermi level rises through the gap, the defect's charge seems to go from +1 to 0, then −1. (+1/0) isn't settled: at a charge of 0, the study in r²SCAN, with self-interaction taken out, traps its electron, and the hybrid binds it less than that study does, and by under 0.6 eV if at all, on a structure from that study. Whatever that state's energy, the charges +1 and −1 cross 3.64 eV above the valence-band top and 0.05 eV below the conduction-band bottom, so the donor level is at least that deep. (0/−1) isn't settled: at a charge of 0, the study in r²SCAN, with self-interaction taken out, traps its electron, and the hybrid binds it less than that study does, and by under 0.6 eV if at all, on a structure from that study. The charge of −1 may not be stable at all, since the state at a charge of 0 may lie lower.", "Counting from the valence-band top, the study from r²SCAN+rVV10's energies, in the same gap, has (+1/0) at 3.37 eV. That study's energy at a charge of 0 isn't plain r²SCAN's, whose self-interaction tends to spread a carrier. The trapped electron's energy is taken from its orbital, as calculated in the same structure without that carrier. Not all of that study's levels are settled.", "At a charge of +1, it has 4 Se at 2.42 Å, where Mg had 4 Se at 2.57 Å. At a charge of −1, it has 3 Se at 2.54 to 2.57 Å and 2 Mg at 2.89 Å, where Mg had 4 Se at 2.57 Å, and lies 1.6 Å off the site.", "With self-interaction taken out, the study in r²SCAN traps an electron 0.31 eV from the conduction-band bottom, at a charge of 0. Methods can differ by half an eV or more on such a carrier, even on one structure.", "These further numbers aren't settled. A state at a charge of 0 isn't counted, since a carrier is bound less than in r²SCAN with its self-interaction taken out. If it is counted, then by HSE06's own states, at +1, 0 and −1, (+1/0) lies 0.14 eV inside the conduction band.", "No starting structure put a second electron into the first one's distortion, so a state with two may lie lower than any here, which would deepen its level or add one.", "HSE06 often makes so wide a gap too narrow, by a few tenths of an eV or, in the widest, by over 2 eV, so levels may lie further from one edge or both than is given, and one just inside the true gap may be missed.", "The remaining notes are on the crystal's structure and ground state.", "The crystal lies 19 meV per atom above another structure of this formula, a measured one (COD 9008673) in space group Fm-3m."]}, "run_times": {"this_property": ["Our DFT code, r²SCAN single point, 2 runs (4 atoms): 3 s (144 k-points) and 4 s (486 k-points) on 4 vCPUs (AMD EPYC).", "Our DFT code, r²SCAN single point with band energies, 3 runs (4 atoms): from 2 s (144 k-points, bands at 3 k-points) to 5 s (144 k-points, bands at 64 k-points) on 4 vCPUs (AMD EPYC), summing to 10 s.", "Our DFT code, HSE06 single point with band energies (4 atoms, 75 k-points, bands at 1 k-point): 11 s on 16 vCPUs (Intel Xeon).", "Our DFT code, r²SCAN DFPT Γ-point phonons, permittivity and Born charges with their ground state (4 atoms, 144 k-points, 144-point k-mesh for the field's response in a reduced basis): 48 s on 4 vCPUs (AMD EPYC).", "pydefect, finite-size charge corrections, 16 runs: 2 to 3 s each on 4 vCPUs, summing to 38 s.", "Its runs, timed or not, include those on the perfect crystal, and the semilocal search for the defect's structures."]}}